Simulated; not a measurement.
{"formula": "BaSn(OH)6", "space_group": "P2_1/c", "property": "infrared spectrum", "method": {"name": "r²SCAN, from the harmonic vibrations at Γ and the Born charges", "program": "dft", "known_error": "In our tests of r²SCAN on 200 measured infrared and Raman lines of 41 crystals, half of the frequencies were within 1.6% and nine in ten within 7%, soft ones worst, but no intensity was compared with a measurement."}, "notes": ["By symmetry, the optical modes are 39Ag + 39Bg, seen in Raman spectra alone; and 44Au + 43Bu, seen in infrared spectra alone.", "Only a few kinds of bond are examined in naming a mode's motion, so it may also stretch others.", "The lines are at their harmonic, transverse frequencies. Stability away from Γ wasn't calculated. Intensities are areas, averaged over directions and for a mole of the formula as it's written. A relative one has the largest as 100, and is null where symmetry forbids the line. Brackets give the direction of the field that is absorbed. Only the main shares of the kinetic energy are given.", "Harmonic stretches of bonds to H lie several per cent above the real ones.", "The values leave out spin–orbit coupling.", "The remaining notes are on the crystal's structure and ground state.", "The gap in r²SCAN is typically 20 to 30% too narrow, by our tests."], "caution": "Some of these results are doubtful; see the notes after them.", "values": {"infrared_active_lines": 87, "strongest_line_cm-1": 3299, "its_intensity_km_per_mol": 1419, "total_intensity_km_per_mol": 9210, "highest_polar_longitudinal_frequency_cm-1": 3784, "lines": [{"frequency_cm-1": 36, "symmetry": "Bu (⊥ b)", "relative_intensity": 0, "raman_active": false, "kinetic_energy": "O 44%, Sn 39%"}, {"frequency_cm-1": 46, "symmetry": "Bg", "relative_intensity": null, "raman_active": true, "kinetic_energy": "Ba 89%"}, {"frequency_cm-1": 47, "symmetry": "Au (∥ b)", "relative_intensity": 0, "raman_active": false, "kinetic_energy": "Ba 38%, Sn 36%, O 24%"}, {"frequency_cm-1": 57, "symmetry": "Bu (⊥ b)", "relative_intensity": 0, "raman_active": false, "kinetic_energy": "Ba 48%, Sn 28%, O 23%"}, {"frequency_cm-1": 64, "symmetry": "Au (∥ b)", "relative_intensity": 0, "raman_active": false, "kinetic_energy": "Ba 58%, Sn 23%, O 16%"}, {"frequency_cm-1": 71, "symmetry": "Bu (⊥ b)", "relative_intensity": 2, "raman_active": false, "kinetic_energy": "Ba 51%, Sn 28%, O 19%"}, {"frequency_cm-1": 72, "symmetry": "Au (∥ b)", "relative_intensity": 0, "raman_active": false, "kinetic_energy": "Sn 48%, O 31%, Ba 19%"}, {"frequency_cm-1": 73, "symmetry": "Ag", "relative_intensity": null, "raman_active": true, "kinetic_energy": "Ba 89%"}, {"frequency_cm-1": 83, "symmetry": "Au (∥ b)", "relative_intensity": 0, "raman_active": false, "kinetic_energy": "Ba 39%, Sn 34%, O 24%"}, {"frequency_cm-1": 89, "symmetry": "Bg", "relative_intensity": null, "raman_active": true, "kinetic_energy": "Ba 82%, O 17%"}, {"frequency_cm-1": 90, "symmetry": "Ag", "relative_intensity": null, "raman_active": true, "kinetic_energy": "Ba 87%"}, {"frequency_cm-1": 95, "symmetry": "Ag", "relative_intensity": null, "raman_active": true, "kinetic_energy": "Ba 73%, O 25%"}, {"frequency_cm-1": 98, "symmetry": "Bu (⊥ b)", "relative_intensity": 2, "raman_active": false, "kinetic_energy": "Sn 40%, Ba 33%, O 23%"}, {"frequency_cm-1": 107, "symmetry": "Bg", "relative_intensity": null, "raman_active": true, "kinetic_energy": "Ba 70%, O 28%"}, {"frequency_cm-1": 112, "symmetry": "Au (∥ b)", "relative_intensity": 0, "raman_active": false, "kinetic_energy": "Sn 46%, Ba 27%, O 25%"}, {"frequency_cm-1": 115, "symmetry": "Au (∥ b)", "relative_intensity": 0, "raman_active": false, "kinetic_energy": "Sn 54%, O 26%, Ba 19%"}, {"frequency_cm-1": 118, "symmetry": "Ag", "relative_intensity": null, "raman_active": true, "kinetic_energy": "O 79%, Ba 16%", "motion": "shifts OH groups"}, {"frequency_cm-1": 120, "symmetry": "Bu (⊥ b)", "relative_intensity": 2, "raman_active": false, "kinetic_energy": "Sn 68%, O 26%"}, {"frequency_cm-1": 122, "symmetry": "Bu (⊥ b)", "relative_intensity": 2, "raman_active": false, "kinetic_energy": "Sn 42%, Ba 36%, O 20%"}, {"frequency_cm-1": 123, "symmetry": "Bg", "relative_intensity": null, "raman_active": true, "kinetic_energy": "O 81%, Ba 15%", "motion": "shifts OH groups"}, {"frequency_cm-1": 126, "symmetry": "Au (∥ b)", "relative_intensity": 0, "raman_active": false, "kinetic_energy": "Sn 69%, O 24%"}, {"frequency_cm-1": 131, "symmetry": "Bu (⊥ b)", "relative_intensity": 0, "raman_active": false, "kinetic_energy": "O 46%, Sn 36%, H 16%"}, {"frequency_cm-1": 136, "symmetry": "Au (∥ b)", "relative_intensity": 5, "raman_active": false, "kinetic_energy": "Ba 38%, O 33%, Sn 22%"}, {"frequency_cm-1": 144, "symmetry": "Bg", "relative_intensity": null, "raman_active": true, "kinetic_energy": "O 75%, Ba 20%", "motion": "shifts OH groups"}, {"frequency_cm-1": 149, "symmetry": "Ag", "relative_intensity": null, "raman_active": true, "kinetic_energy": "O 78%, Ba 19%", "motion": "shifts OH groups"}, {"frequency_cm-1": 157, "symmetry": "Bu (⊥ b)", "relative_intensity": 0, "raman_active": false, "kinetic_energy": "Sn 38%, Ba 32%, O 28%"}, {"frequency_cm-1": 162, "symmetry": "Ag", "relative_intensity": null, "raman_active": true, "kinetic_energy": "O 92%", "motion": "shifts OH groups"}, {"frequency_cm-1": 163, "symmetry": "Bg", "relative_intensity": null, "raman_active": true, "kinetic_energy": "O 92%", "motion": "shifts OH groups"}, {"frequency_cm-1": 170, "symmetry": "Au (∥ b)", "relative_intensity": 0, "raman_active": false, "kinetic_energy": "O 65%, Sn 23%", "motion": "shifts OH groups"}, {"frequency_cm-1": 181, "symmetry": "Au (∥ b)", "relative_intensity": 0, "raman_active": false, "kinetic_energy": "O 80%", "motion": "shifts OH groups"}, {"frequency_cm-1": 185, "symmetry": "Bu (⊥ b)", "relative_intensity": 1, "raman_active": false, "kinetic_energy": "O 88%", "motion": "shifts OH groups"}, {"frequency_cm-1": 186, "symmetry": "Bg", "relative_intensity": null, "raman_active": true, "kinetic_energy": "O 90%", "motion": "shifts OH groups"}, {"frequency_cm-1": 190, "symmetry": "Ag", "relative_intensity": null, "raman_active": true, "kinetic_energy": "O 89%", "motion": "shifts OH groups"}, {"frequency_cm-1": 197, "symmetry": "Ag", "relative_intensity": null, "raman_active": true, "kinetic_energy": "O 96%", "motion": "shifts OH groups"}, {"frequency_cm-1": 202, "symmetry": "Bg", "relative_intensity": null, "raman_active": true, "kinetic_energy": "O 93%", "motion": "shifts OH groups"}, {"frequency_cm-1": 207, "symmetry": "Au (∥ b)", "relative_intensity": 2, "raman_active": false, "kinetic_energy": "O 67%, H 20%", "motion": "shifts OH groups"}, {"frequency_cm-1": 212, "symmetry": "Ag", "relative_intensity": null, "raman_active": true, "kinetic_energy": "O 94%", "motion": "shifts OH groups"}, {"frequency_cm-1": 217, "symmetry": "Bu (⊥ b)", "relative_intensity": 7, "raman_active": false, "kinetic_energy": "O 87%", "motion": "shifts OH groups"}, {"frequency_cm-1": 226, "symmetry": "Bu (⊥ b)", "relative_intensity": 6, "raman_active": false, "kinetic_energy": "O 87%", "motion": "shifts OH groups"}, {"frequency_cm-1": 228, "symmetry": "Au (∥ b)", "relative_intensity": 0, "raman_active": false, "kinetic_energy": "O 81%", "motion": "shifts OH groups"}, {"frequency_cm-1": 229, "symmetry": "Bu (⊥ b)", "relative_intensity": 5, "raman_active": false, "kinetic_energy": "O 85%", "motion": "shifts OH groups"}, {"frequency_cm-1": 232, "symmetry": "Bg", "relative_intensity": null, "raman_active": true, "kinetic_energy": "O 93%", "motion": "shifts OH groups"}, {"frequency_cm-1": 236, "symmetry": "Au (∥ b)", "relative_intensity": 0, "raman_active": false, "kinetic_energy": "O 80%", "motion": "shifts OH groups"}, {"frequency_cm-1": 241, "symmetry": "Au (∥ b)", "relative_intensity": 0, "raman_active": false, "kinetic_energy": "O 80%", "motion": "shifts OH groups"}, {"frequency_cm-1": 241, "symmetry": "Ag", "relative_intensity": null, "raman_active": true, "kinetic_energy": "O 93%", "motion": "shifts OH groups"}, {"frequency_cm-1": 242, "symmetry": "Bu (⊥ b)", "relative_intensity": 5, "raman_active": false, "kinetic_energy": "O 61%, Sn 26%", "motion": "shifts OH groups"}, {"frequency_cm-1": 244, "symmetry": "Bu (⊥ b)", "relative_intensity": 16, "raman_active": false, "kinetic_energy": "O 70%, Sn 15%", "motion": "shifts OH groups"}, {"frequency_cm-1": 245, "symmetry": "Au (∥ b)", "relative_intensity": 2, "raman_active": false, "kinetic_energy": "O 82%", "motion": "shifts OH groups"}, {"frequency_cm-1": 252, "symmetry": "Au (∥ b)", "relative_intensity": 12, "raman_active": false, "kinetic_energy": "O 67%, Sn 21%", "motion": "shifts OH groups"}, {"frequency_cm-1": 254, "symmetry": "Bg", "relative_intensity": null, "raman_active": true, "kinetic_energy": "O 92%", "motion": "shifts OH groups"}, {"frequency_cm-1": 265, "symmetry": "Ag", "relative_intensity": null, "raman_active": true, "kinetic_energy": "O 91%", "motion": "shifts OH groups"}, {"frequency_cm-1": 274, "symmetry": "Bu (⊥ b)", "relative_intensity": 1, "raman_active": false, "kinetic_energy": "O 72%", "motion": "shifts OH groups"}, {"frequency_cm-1": 278, "symmetry": "Bg", "relative_intensity": null, "raman_active": true, "kinetic_energy": "O 88%", "motion": "shifts OH groups"}, {"frequency_cm-1": 280, "symmetry": "Au (∥ b)", "relative_intensity": 0, "raman_active": false, "kinetic_energy": "O 82%", "motion": "shifts OH groups"}, {"frequency_cm-1": 280, "symmetry": "Bu (⊥ b)", "relative_intensity": 2, "raman_active": false, "kinetic_energy": "O 84%", "motion": "shifts OH groups"}, {"frequency_cm-1": 291, "symmetry": "Ag", "relative_intensity": null, "raman_active": true, "kinetic_energy": "O 91%", "motion": "shifts OH groups"}, {"frequency_cm-1": 295, "symmetry": "Bu (⊥ b)", "relative_intensity": 10, "raman_active": false, "kinetic_energy": "O 86%", "motion": "shifts OH groups"}, {"frequency_cm-1": 298, "symmetry": "Ag", "relative_intensity": null, "raman_active": true, "kinetic_energy": "O 94%", "motion": "shifts OH groups"}, {"frequency_cm-1": 303, "symmetry": "Bu (⊥ b)", "relative_intensity": 3, "raman_active": false, "kinetic_energy": "O 56%, H 37%", "motion": "shifts OH groups"}, {"frequency_cm-1": 304, "symmetry": "Bg", "relative_intensity": null, "raman_active": true, "kinetic_energy": "O 95%", "motion": "shifts OH groups"}, {"frequency_cm-1": 305, "symmetry": "Au (∥ b)", "relative_intensity": 4, "raman_active": false, "kinetic_energy": "O 56%, H 34%", "motion": "shifts OH groups"}, {"frequency_cm-1": 307, "symmetry": "Bg", "relative_intensity": null, "raman_active": true, "kinetic_energy": "O 88%", "motion": "shifts OH groups"}, {"frequency_cm-1": 320, "symmetry": "Au (∥ b)", "relative_intensity": 0, "raman_active": false, "kinetic_energy": "O 81%", "motion": "shifts OH groups"}, {"frequency_cm-1": 321, "symmetry": "Au (∥ b)", "relative_intensity": 0, "raman_active": false, "kinetic_energy": "O 86%", "motion": "shifts OH groups"}, {"frequency_cm-1": 328, "symmetry": "Bg", "relative_intensity": null, "raman_active": true, "kinetic_energy": "O 93%", "motion": "shifts OH groups"}, {"frequency_cm-1": 333, "symmetry": "Bu (⊥ b)", "relative_intensity": 5, "raman_active": false, "kinetic_energy": "O 77%, H 17%", "motion": "shifts OH groups"}, {"frequency_cm-1": 334, "symmetry": "Ag", "relative_intensity": null, "raman_active": true, "kinetic_energy": "O 94%", "motion": "shifts OH groups"}, {"frequency_cm-1": 340, "symmetry": "Bg", "relative_intensity": null, "raman_active": true, "kinetic_energy": "O 93%", "motion": "shifts OH groups"}, {"frequency_cm-1": 349, "symmetry": "Au (∥ b)", "relative_intensity": 0, "raman_active": false, "kinetic_energy": "O 84%", "motion": "shifts OH groups"}, {"frequency_cm-1": 352, "symmetry": "Ag", "relative_intensity": null, "raman_active": true, "kinetic_energy": "O 87%", "motion": "shifts OH groups"}, {"frequency_cm-1": 356, "symmetry": "Bu (⊥ b)", "relative_intensity": 1, "raman_active": false, "kinetic_energy": "O 81%", "motion": "shifts OH groups"}, {"frequency_cm-1": 392, "symmetry": "Ag", "relative_intensity": null, "raman_active": true, "kinetic_energy": "O 94%", "motion": "shifts OH groups"}, {"frequency_cm-1": 400, "symmetry": "Bg", "relative_intensity": null, "raman_active": true, "kinetic_energy": "O 92%", "motion": "shifts OH groups"}, {"frequency_cm-1": 420, "symmetry": "Bg", "relative_intensity": null, "raman_active": true, "kinetic_energy": "O 85%", "motion": "shifts OH groups"}, {"frequency_cm-1": 430, "symmetry": "Ag", "relative_intensity": null, "raman_active": true, "kinetic_energy": "O 94%", "motion": "shifts OH groups"}, {"frequency_cm-1": 435, "symmetry": "Bu (⊥ b)", "relative_intensity": 11, "raman_active": false, "kinetic_energy": "O 80%", "motion": "shifts OH groups"}, {"frequency_cm-1": 440, "symmetry": "Ag", "relative_intensity": null, "raman_active": true, "kinetic_energy": "O 95%", "motion": "shifts OH groups"}, {"frequency_cm-1": 441, "symmetry": "Au (∥ b)", "relative_intensity": 1, "raman_active": false, "kinetic_energy": "O 76%", "motion": "shifts OH groups"}, {"frequency_cm-1": 445, "symmetry": "Bg", "relative_intensity": null, "raman_active": true, "kinetic_energy": "O 87%", "motion": "shifts OH groups"}, {"frequency_cm-1": 456, "symmetry": "Ag", "relative_intensity": null, "raman_active": true, "kinetic_energy": "O 85%, H 15%", "motion": "shifts OH groups"}, {"frequency_cm-1": 458, "symmetry": "Bg", "relative_intensity": null, "raman_active": true, "kinetic_energy": "O 88%", "motion": "shifts OH groups"}, {"frequency_cm-1": 465, "symmetry": "Bu (⊥ b)", "relative_intensity": 0, "raman_active": false, "kinetic_energy": "O 65%, H 24%", "motion": "shifts OH groups"}, {"frequency_cm-1": 473, "symmetry": "Au (∥ b)", "relative_intensity": 8, "raman_active": false, "kinetic_energy": "O 80%", "motion": "shifts OH groups"}, {"frequency_cm-1": 480, "symmetry": "Bu (⊥ b)", "relative_intensity": 21, "raman_active": false, "kinetic_energy": "O 61%, H 29%", "motion": "shifts OH groups"}, {"frequency_cm-1": 488, "symmetry": "Au (∥ b)", "relative_intensity": 7, "raman_active": false, "kinetic_energy": "H 57%, O 36%", "motion": "turns OH groups"}, {"frequency_cm-1": 495, "symmetry": "Ag", "relative_intensity": null, "raman_active": true, "kinetic_energy": "H 80%, O 20%", "motion": "turns OH groups"}, {"frequency_cm-1": 496, "symmetry": "Bu (⊥ b)", "relative_intensity": 4, "raman_active": false, "kinetic_energy": "O 77%", "motion": "shifts OH groups"}, {"frequency_cm-1": 499, "symmetry": "Au (∥ b)", "relative_intensity": 4, "raman_active": false, "kinetic_energy": "O 80%", "motion": "shifts OH groups"}, {"frequency_cm-1": 507, "symmetry": "Bg", "relative_intensity": null, "raman_active": true, "kinetic_energy": "H 73%, O 26%", "motion": "turns OH groups"}, {"frequency_cm-1": 521, "symmetry": "Au (∥ b)", "relative_intensity": 2, "raman_active": false, "kinetic_energy": "O 75%", "motion": "shifts OH groups"}, {"frequency_cm-1": 523, "symmetry": "Bu (⊥ b)", "relative_intensity": 6, "raman_active": false, "kinetic_energy": "O 83%", "motion": "shifts OH groups"}, {"frequency_cm-1": 526, "symmetry": "Ag", "relative_intensity": null, "raman_active": true, "kinetic_energy": "H 86%", "motion": "turns OH groups"}, {"frequency_cm-1": 527, "symmetry": "Bg", "relative_intensity": null, "raman_active": true, "kinetic_energy": "H 80%, O 20%", "motion": "turns OH groups"}, {"frequency_cm-1": 532, "symmetry": "Bu (⊥ b)", "relative_intensity": 2, "raman_active": false, "kinetic_energy": "O 69%, H 17%", "motion": "shifts OH groups"}, {"frequency_cm-1": 532, "symmetry": "Au (∥ b)", "relative_intensity": 0, "raman_active": false, "kinetic_energy": "O 63%, H 23%", "motion": "shifts OH groups"}, {"frequency_cm-1": 540, "symmetry": "Ag", "relative_intensity": null, "raman_active": true, "kinetic_energy": "O 90%", "motion": "shifts OH groups"}, {"frequency_cm-1": 546, "symmetry": "Bg", "relative_intensity": null, "raman_active": true, "kinetic_energy": "O 92%", "motion": "shifts OH groups"}, {"frequency_cm-1": 550, "symmetry": "Bg", "relative_intensity": null, "raman_active": true, "kinetic_energy": "O 89%", "motion": "shifts OH groups"}, {"frequency_cm-1": 554, "symmetry": "Ag", "relative_intensity": null, "raman_active": true, "kinetic_energy": "O 95%", "motion": "shifts OH groups"}, {"frequency_cm-1": 564, "symmetry": "Au (∥ b)", "relative_intensity": 0, "raman_active": false, "kinetic_energy": "O 75%, Sn 15%", "motion": "shifts OH groups"}, {"frequency_cm-1": 577, "symmetry": "Bu (⊥ b)", "relative_intensity": 10, "raman_active": false, "kinetic_energy": "O 61%, H 26%", "motion": "shifts OH groups"}, {"frequency_cm-1": 736, "symmetry": "Ag", "relative_intensity": null, "raman_active": true, "kinetic_energy": "H 97%", "motion": "turns OH groups"}, {"frequency_cm-1": 737, "symmetry": "Bu (⊥ b)", "relative_intensity": 12, "raman_active": false, "kinetic_energy": "H 96%", "motion": "turns OH groups"}, {"frequency_cm-1": 738, "symmetry": "Bg", "relative_intensity": null, "raman_active": true, "kinetic_energy": "H 95%", "motion": "turns OH groups"}, {"frequency_cm-1": 759, "symmetry": "Au (∥ b)", "relative_intensity": 7, "raman_active": false, "kinetic_energy": "H 94%", "motion": "turns OH groups"}, {"frequency_cm-1": 789, "symmetry": "Ag", "relative_intensity": null, "raman_active": true, "kinetic_energy": "H 91%", "motion": "turns OH groups"}, {"frequency_cm-1": 789, "symmetry": "Bg", "relative_intensity": null, "raman_active": true, "kinetic_energy": "H 92%", "motion": "turns OH groups"}, {"frequency_cm-1": 791, "symmetry": "Bu (⊥ b)", "relative_intensity": 3, "raman_active": false, "kinetic_energy": "H 96%", "motion": "turns OH groups"}, {"frequency_cm-1": 798, "symmetry": "Au (∥ b)", "relative_intensity": 2, "raman_active": false, "kinetic_energy": "H 94%", "motion": "turns OH groups"}, {"frequency_cm-1": 800, "symmetry": "Bu (⊥ b)", "relative_intensity": 8, "raman_active": false, "kinetic_energy": "H 92%", "motion": "turns OH groups"}, {"frequency_cm-1": 803, "symmetry": "Au (∥ b)", "relative_intensity": 12, "raman_active": false, "kinetic_energy": "H 93%", "motion": "turns OH groups"}, {"frequency_cm-1": 808, "symmetry": "Bg", "relative_intensity": null, "raman_active": true, "kinetic_energy": "H 95%", "motion": "turns OH groups"}, {"frequency_cm-1": 813, "symmetry": "Ag", "relative_intensity": null, "raman_active": true, "kinetic_energy": "H 96%", "motion": "turns OH groups"}, {"frequency_cm-1": 850, "symmetry": "Bg", "relative_intensity": null, "raman_active": true, "kinetic_energy": "H 96%", "motion": "turns OH groups"}, {"frequency_cm-1": 855, "symmetry": "Ag", "relative_intensity": null, "raman_active": true, "kinetic_energy": "H 96%", "motion": "turns OH groups"}, {"frequency_cm-1": 856, "symmetry": "Au (∥ b)", "relative_intensity": 0, "raman_active": false, "kinetic_energy": "H 94%", "motion": "turns OH groups"}, {"frequency_cm-1": 868, "symmetry": "Bu (⊥ b)", "relative_intensity": 8, "raman_active": false, "kinetic_energy": "H 94%", "motion": "turns OH groups"}, {"frequency_cm-1": 879, "symmetry": "Bg", "relative_intensity": null, "raman_active": true, "kinetic_energy": "H 96%", "motion": "turns OH groups"}, {"frequency_cm-1": 883, "symmetry": "Ag", "relative_intensity": null, "raman_active": true, "kinetic_energy": "H 95%", "motion": "turns OH groups"}, {"frequency_cm-1": 887, "symmetry": "Bu (⊥ b)", "relative_intensity": 1, "raman_active": false, "kinetic_energy": "H 95%", "motion": "turns OH groups"}, {"frequency_cm-1": 890, "symmetry": "Au (∥ b)", "relative_intensity": 0, "raman_active": false, "kinetic_energy": "H 95%", "motion": "turns OH groups"}, {"frequency_cm-1": 912, "symmetry": "Ag", "relative_intensity": null, "raman_active": true, "kinetic_energy": "H 94%", "motion": "turns OH groups"}, {"frequency_cm-1": 921, "symmetry": "Au (∥ b)", "relative_intensity": 0, "raman_active": false, "kinetic_energy": "H 92%", "motion": "turns OH groups"}, {"frequency_cm-1": 930, "symmetry": "Bu (⊥ b)", "relative_intensity": 12, "raman_active": false, "kinetic_energy": "H 94%", "motion": "turns OH groups"}, {"frequency_cm-1": 944, "symmetry": "Bg", "relative_intensity": null, "raman_active": true, "kinetic_energy": "H 93%", "motion": "turns OH groups"}, {"frequency_cm-1": 995, "symmetry": "Bg", "relative_intensity": null, "raman_active": true, "kinetic_energy": "H 94%", "motion": "turns OH groups"}, {"frequency_cm-1": 1007, "symmetry": "Bu (⊥ b)", "relative_intensity": 2, "raman_active": false, "kinetic_energy": "H 94%", "motion": "turns OH groups"}, {"frequency_cm-1": 1008, "symmetry": "Ag", "relative_intensity": null, "raman_active": true, "kinetic_energy": "H 94%", "motion": "turns OH groups"}, {"frequency_cm-1": 1022, "symmetry": "Au (∥ b)", "relative_intensity": 11, "raman_active": false, "kinetic_energy": "H 94%", "motion": "turns OH groups"}, {"frequency_cm-1": 1026, "symmetry": "Ag", "relative_intensity": null, "raman_active": true, "kinetic_energy": "H 95%", "motion": "turns OH groups"}, {"frequency_cm-1": 1037, "symmetry": "Bu (⊥ b)", "relative_intensity": 2, "raman_active": false, "kinetic_energy": "H 95%", "motion": "turns OH groups"}, {"frequency_cm-1": 1043, "symmetry": "Bg", "relative_intensity": null, "raman_active": true, "kinetic_energy": "H 94%", "motion": "turns OH groups"}, {"frequency_cm-1": 1043, "symmetry": "Au (∥ b)", "relative_intensity": 1, "raman_active": false, "kinetic_energy": "H 95%", "motion": "turns OH groups"}, {"frequency_cm-1": 1074, "symmetry": "Au (∥ b)", "relative_intensity": 0, "raman_active": false, "kinetic_energy": "H 95%", "motion": "turns OH groups"}, {"frequency_cm-1": 1080, "symmetry": "Bg", "relative_intensity": null, "raman_active": true, "kinetic_energy": "H 94%", "motion": "turns OH groups"}, {"frequency_cm-1": 1090, "symmetry": "Bu (⊥ b)", "relative_intensity": 4, "raman_active": false, "kinetic_energy": "H 94%", "motion": "turns OH groups"}, {"frequency_cm-1": 1096, "symmetry": "Ag", "relative_intensity": null, "raman_active": true, "kinetic_energy": "H 95%", "motion": "turns OH groups"}, {"frequency_cm-1": 1161, "symmetry": "Ag", "relative_intensity": null, "raman_active": true, "kinetic_energy": "H 94%", "motion": "turns OH groups"}, {"frequency_cm-1": 1164, "symmetry": "Bu (⊥ b)", "relative_intensity": 6, "raman_active": false, "kinetic_energy": "H 95%", "motion": "turns OH groups"}, {"frequency_cm-1": 1170, "symmetry": "Au (∥ b)", "relative_intensity": 1, "raman_active": false, "kinetic_energy": "H 95%", "motion": "turns OH groups"}, {"frequency_cm-1": 1171, "symmetry": "Bg", "relative_intensity": null, "raman_active": true, "kinetic_energy": "H 95%", "motion": "turns OH groups"}, {"frequency_cm-1": 3298, "symmetry": "Ag", "relative_intensity": null, "raman_active": true, "kinetic_energy": "H 94%", "motion": "stretches O–H"}, {"frequency_cm-1": 3299, "symmetry": "Bu (⊥ b)", "relative_intensity": 100, "raman_active": false, "kinetic_energy": "H 94%", "motion": "stretches O–H"}, {"frequency_cm-1": 3310, "symmetry": "Au (∥ b)", "relative_intensity": 41, "raman_active": false, "kinetic_energy": "H 94%", "motion": "stretches O–H"}, {"frequency_cm-1": 3316, "symmetry": "Bg", "relative_intensity": null, "raman_active": true, "kinetic_energy": "H 94%", "motion": "stretches O–H"}, {"frequency_cm-1": 3409, "symmetry": "Au (∥ b)", "relative_intensity": 7, "raman_active": false, "kinetic_energy": "H 94%", "motion": "stretches O–H"}, {"frequency_cm-1": 3409, "symmetry": "Ag", "relative_intensity": null, "raman_active": true, "kinetic_energy": "H 94%", "motion": "stretches O–H"}, {"frequency_cm-1": 3411, "symmetry": "Bu (⊥ b)", "relative_intensity": 57, "raman_active": false, "kinetic_energy": "H 94%", "motion": "stretches O–H"}, {"frequency_cm-1": 3416, "symmetry": "Bg", "relative_intensity": null, "raman_active": true, "kinetic_energy": "H 94%", "motion": "stretches O–H"}, {"frequency_cm-1": 3457, "symmetry": "Bu (⊥ b)", "relative_intensity": 83, "raman_active": false, "kinetic_energy": "H 94%", "motion": "stretches O–H"}, {"frequency_cm-1": 3457, "symmetry": "Au (∥ b)", "relative_intensity": 0, "raman_active": false, "kinetic_energy": "H 94%", "motion": "stretches O–H"}, {"frequency_cm-1": 3460, "symmetry": "Ag", "relative_intensity": null, "raman_active": true, "kinetic_energy": "H 94%", "motion": "stretches O–H"}, {"frequency_cm-1": 3474, "symmetry": "Bg", "relative_intensity": null, "raman_active": true, "kinetic_energy": "H 94%", "motion": "stretches O–H"}, {"frequency_cm-1": 3475, "symmetry": "Au (∥ b)", "relative_intensity": 5, "raman_active": false, "kinetic_energy": "H 94%", "motion": "stretches O–H"}, {"frequency_cm-1": 3477, "symmetry": "Bu (⊥ b)", "relative_intensity": 67, "raman_active": false, "kinetic_energy": "H 94%", "motion": "stretches O–H"}, {"frequency_cm-1": 3488, "symmetry": "Bg", "relative_intensity": null, "raman_active": true, "kinetic_energy": "H 94%", "motion": "stretches O–H"}, {"frequency_cm-1": 3493, "symmetry": "Ag", "relative_intensity": null, "raman_active": true, "kinetic_energy": "H 94%", "motion": "stretches O–H"}, {"frequency_cm-1": 3735, "symmetry": "Au (∥ b)", "relative_intensity": 7, "raman_active": false, "kinetic_energy": "H 94%", "motion": "stretches O–H"}, {"frequency_cm-1": 3735, "symmetry": "Ag", "relative_intensity": null, "raman_active": true, "kinetic_energy": "H 94%", "motion": "stretches O–H"}, {"frequency_cm-1": 3742, "symmetry": "Bu (⊥ b)", "relative_intensity": 2, "raman_active": false, "kinetic_energy": "H 94%", "motion": "stretches O–H"}, {"frequency_cm-1": 3743, "symmetry": "Bg", "relative_intensity": null, "raman_active": true, "kinetic_energy": "H 94%", "motion": "stretches O–H"}, {"frequency_cm-1": 3779, "symmetry": "Ag", "relative_intensity": null, "raman_active": true, "kinetic_energy": "H 94%", "motion": "stretches O–H"}, {"frequency_cm-1": 3780, "symmetry": "Bg", "relative_intensity": null, "raman_active": true, "kinetic_energy": "H 94%", "motion": "stretches O–H"}, {"frequency_cm-1": 3783, "symmetry": "Au (∥ b)", "relative_intensity": 3, "raman_active": false, "kinetic_energy": "H 94%", "motion": "stretches O–H"}, {"frequency_cm-1": 3783, "symmetry": "Bu (⊥ b)", "relative_intensity": 3, "raman_active": false, "kinetic_energy": "H 94%", "motion": "stretches O–H"}]}, "structure": {"cell": {"a": 9.361, "b": 6.38, "c": 11.023, "beta": 118.27}, "sites": [["Ba", "4e", 0.1792, 0.0036, 0.7174], ["Sn", "2a", 0, 0, 0], ["Sn", "2d", 0.5, 0, 0.5], ["O", "4e", 0.0432, 0.5965, 0.693], ["O", "4e", 0.0901, 0.7123, 0.9807], ["O", "4e", 0.2213, 0.1486, 0.0818], ["O", "4e", 0.2873, 0.1585, 0.3944], ["O", "4e", 0.3726, 0.717, 0.455], ["O", "4e", 0.4946, 0.0214, 0.6886], ["H", "4e", 0.1309, 0.512, 0.7635], ["H", "4e", 0.1848, 0.7289, 0.9663], ["H", "4e", 0.261, 0.2211, 0.4632], ["H", "4e", 0.3088, 0.0713, 0.1569], ["H", "4e", 0.4241, 0.6223, 0.5319], ["H", "4e", 0.4904, 0.1696, 0.7051]], "relaxed_in": "r²SCAN", "starting_structure": "a measured one from the Crystallography Open Database"}, "ground_state": {"method": "r²SCAN", "program": "dft", "energy_above_hull_meV_per_atom": 0, "magnetic_order": "none"}, "notes_on_the_results": {"notes": ["The second strongest line, at 3457 cm⁻¹, is 83% as strong as the strongest, so a small error could make them change places.", "The Born charges, as means over directions and each element's atoms, are 2.63 for Ba, 3.78 for Sn, −1.55 for O and 0.48 for H. A line's dipole needn't follow from the mean Born charges, since their principal values run from −1.96 to −0.98 for O and from 0.23 to 1.24 for H.", "The lowest vibration at Γ, at 36 cm⁻¹, is too near zero to tell whether the crystal would distort."]}, "run_times": {"this_property": ["r²SCAN DFPT Γ-point phonons, permittivity and Born charges with their ground state (56 atoms, 18 k-points, further k-points of its own for the field's response): 3.2 min on 16 vCPUs (Intel Xeon)."]}}